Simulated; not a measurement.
{"formula": "C4H5CdN3O6", "space_group": "P2_1/c", "property": "Bader charges", "method": {"name": "r²SCAN+rVV10, with Bader's analysis of the density", "program": "our DFT code", "known_error": "In our tests on over 100 crystals, our DFT code's and VASP's mean charges of an element differed by 0.01 e in the median, and by about 0.3 e at most, in perchlorates, where our DFT code's match a calculation with all the electrons."}, "notes": ["Sites are numbered by element in the order of the structure's list, and are given only where an element's atoms differ by 0.05 e or more.", "A Bader charge is not an oxidation state: in a salt it's usually smaller, and in an alloy it also counts how the atoms share the space.", "Our own script averages the atoms' charges, and gives any maximum of the density on a bond between two like atoms of a non-metal or metalloid to those atoms.", "The remaining notes are on the crystal's structure and ground state.", "The gap in r²SCAN+rVV10 is typically 20 to 30% too narrow, by our tests."], "values": {"mean_charges_e": {"Cd": 1.43, "C": 1.45, "O": -1.25, "N": -0.95, "H": 0.63}, "charges_of_unlike_sites_e": {"C1": 1.82, "C2": 1.05, "C3": 1.1, "C4": 1.84, "N1": -0.72, "N2": -1.29, "N3": -0.85, "H1": 0.65, "H2": 0.63, "H3": 0.64, "H4": 0.63, "H5": 0.57}, "mean_basin_volumes_Å3": {"Cd": 14.9, "C": 5.7, "O": 17.3, "N": 13.1, "H": 1.8}}, "structure": {"cell": {"a": 7.395, "b": 9.946, "c": 10.518, "beta": 93.24}, "sites": [["Cd", "4e", 0.198, 0.0918, 0.321], ["C", "4e", 0.114, 0.1812, 0.0343], ["C", "4e", 0.2126, 0.0502, 0.0302], ["C", "4e", 0.3607, 0.6203, 0.5964], ["C", "4e", 0.4648, 0.7217, 0.6757], ["O", "4e", 0.0697, 0.2376, 0.9313], ["O", "4e", 0.0781, 0.0175, 0.6865], ["O", "4e", 0.0842, 0.2219, 0.1451], ["O", "4e", 0.2505, 0.5573, 0.9803], ["O", "4e", 0.4734, 0.7061, 0.7927], ["O", "4e", 0.4627, 0.1873, 0.389], ["N", "4e", 0.2534, 0.5141, 0.425], ["N", "4e", 0.2766, 0.5123, 0.6374], ["N", "4e", 0.3467, 0.6215, 0.4687], ["H", "4e", 0.065, 0.1158, 0.6702], ["H", "4e", 0.1469, 0.4908, 0.2691], ["H", "4e", 0.1942, 0.5357, 0.0605], ["H", "4e", 0.3714, 0.5902, 1.0042], ["H", "4e", 0.3987, 0.6902, 0.4057]], "relaxed_in": "r²SCAN+rVV10", "starting_structure": "a measured one from the Crystallography Open Database"}, "ground_state": {"method": "r²SCAN+rVV10", "program": "our DFT code", "energy_above_hull_meV_per_atom": 127, "magnetic_order": "none"}, "run_times": {"this_property": ["Our DFT code, r²SCAN+rVV10 single point with Bader charges (76 atoms, 54 k-points): 69 s on 16 vCPUs (Intel Xeon)."]}}